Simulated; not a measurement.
{"formula": "BaMgF6", "space_group": "C2/m", "property": "band gap and magnetic moments under pressure", "method": {"name": "r²SCAN, from cells of slightly less and more volume with the shape and atoms relaxed, at 0 K", "program": "dft", "known_error": "In our tests of r²SCAN on nine mostly stiff crystals without moments, the gap's dE/d ln V was on average 1.0 eV from the measured one and its dE/dP 7 meV per GPa, though a soft crystal's error per GPa can be many times that, and those tests say nothing of a magnet's slopes."}, "notes": ["The remaining notes are on the crystal's structure and ground state.", "Where the moments lie on non-metals, the gap in r²SCAN can be far narrower than a hybrid functional's.", "r²SCAN can choose the wrong magnetic order, or give one to a crystal that really has none."], "caution": "Some of these results are doubtful; see the notes after them.", "values": {"gap_slope_with_pressure_meV_per_GPa": -37.7, "gap_slope_with_log_volume_eV": 2.05, "least_direct_gap_slope_with_log_volume_eV": 0.65, "log_moment_slope_with_log_volume": 0.03, "hydrostatic_bulk_modulus_GPa": 54.4}, "structure": {"cell": {"a": 6.707, "b": 8.022, "c": 4.368, "beta": 96.75}, "sites": [["Ba", "2a", 0, 0, 0], ["Mg", "2d", 0, 0.5, 0.5], ["F", "4i", 0.2215, 0, 0.5463], ["F", "8j", 0.0841, 0.3276, 0.8299]], "relaxed_in": "r²SCAN", "starting_structure": "a calculated one from the Alexandria database"}, "ground_state": {"method": "r²SCAN", "program": "dft", "energy_above_hull_meV_per_atom": 87, "band_gap_eV": 1.57, "magnetic_order": "ferromagnetic", "kind_of_order_is_decided_in_this_method": false}, "notes_on_the_results": {"notes": ["With 2% less and more volume (steps of 0.02 in ln V), and the shape and atoms relaxed, in the same magnetic order, the pressure changes by +1.15 and −1.03 GPa, which is a bulk modulus of 54.4 GPa. Each 1% of volume changes a by 0.31%, b by 0.47% and c by 0.20%, and the angles too.", "The r²SCAN gap changes by −45 meV when squeezed and by +37 meV when stretched, so dE/d ln V is 2.05 eV and dE/dP is −37.7 meV per GPa.", "The least direct gap changes by −17 meV when squeezed and by +9 meV when stretched, so its dE/d ln V is 0.65 eV and its dE/dP is −12.0 meV per GPa. The two sides differ, so that slope is rough.", "The integral of the spin density's size, which is 0.28 μB per atom, changes by −0.06% when squeezed and by +0.06% when stretched, so d ln m/d ln V is 0.03. The net moment doesn't change.", "A slope of under 1 eV in the volume is within the method's error, so even its sign is unsure.", "The remaining notes are on the crystal's structure and ground state.", "The magnetic order is undecided, since the lowest states are too close to rank with confidence.", "The gap depends on the order: in r²SCAN and on the same k-points, another state, with opposed spins and no net moment, has a gap that is 0.15 eV wider."]}, "run_times": {"this_property": ["r²SCAN relaxation in a fixed cell, 7 runs (8 atoms, 336 k-points, spin-polarised): from 10 s (1 step) to 18 s (4 steps) on 16 vCPUs (AMD EPYC), summing to 1.7 min.", "r²SCAN single point with band energies, 3 runs (8 atoms, 336 k-points, spin-polarised): from 11 s (bands at 92 k-points) to 12 s (bands at 77 k-points) on 16 vCPUs (AMD EPYC), summing to 35 s.", "Together these used 37 vCPU-minutes."]}}